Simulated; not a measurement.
{"formula": "Ir2P", "space_group": "Fm-3m", "property": "phonon spectrum", "method": {"name": "harmonic phonons by finite displacements in r²SCAN", "program": "The DFT code for the forces and phonopy 4.13 for the interpolation, with our own scripts for the force constants and sums", "known_error": "In our tests on crystals that r²SCAN makes metals without moments, the entropy at 298 K was typically 2% from the measured one and at worst 13% too low (13 crystals), the highest optical frequency at Γ, without any longitudinal shift, typically 4% and at worst 14% (14), and the zone's boundary wasn't tested."}, "notes": ["The force constants are from frozen waves at 6 distinct wavevectors, on a superlattice that is at least 11 Å across.", "The electrons are smeared by 0.15 eV, which weakens any anomaly that comes from the Fermi surface.", "The sums over the modes are given whether or not the crystal survives to each temperature, and leave out anharmonicity, thermal expansion and the electrons' part.", "The k-points can move a metal's low modes far: in our tests a denser mesh raised one by half in one metal, and made a large imaginary one real in another.", "An instability that the Fermi surface causes between the calculated wavevectors could be missed, as could a weak one to a uniform strain.", "The Debye temperature is that of a Debye spectrum with the same mean frequency, and can lie far from the usual one, which rests on the sound waves.", "The dispersion's lines are in the reciprocal axes of the conventional cell, and run from Γ up to the wave that doubles the primitive cell. A point with * is interpolated, which is least sure for the lowest branches, and can make a real mode imaginary.", "The values leave out spin–orbit coupling."], "values": {"has_imaginary_modes": false, "highest_frequency_cm-1": 441, "optical_frequencies_at_gamma_cm-1": [186, 186, 186, 323, 323, 323], "frequencies_at_zone_boundary_cm-1": {"X": [46, 79, 79, 158, 158, 206, 328, 328, 441], "L": [134, 134, 141, 141, 141, 173, 318, 318, 392]}, "dispersion_cm-1": {"(ζ, 0, 0)": {"ζ = 0": [0, 0, 0, 186, 186, 186, 323, 323, 323], "ζ = 1/4*": [27, 27, 85, 177, 184, 184, 323, 323, 348], "ζ = 1/2": [52, 52, 145, 152, 175, 175, 324, 324, 397], "ζ = 3/4*": [72, 72, 90, 164, 164, 193, 327, 327, 430], "ζ = 1": [46, 79, 79, 158, 158, 206, 328, 328, 441]}, "(ζ, ζ, 0)": {"ζ = 0": [0, 0, 0, 186, 186, 186, 323, 323, 323], "ζ = 1/4*": [37, 74, 97, 172, 178, 185, 323, 326, 359], "ζ = 1/2": [58, 129, 141, 148, 157, 189, 321, 339, 382], "ζ = 3/4*": [47, 104, 108, 153, 168, 203, 321, 350, 399], "ζ = 1": [46, 79, 79, 158, 158, 206, 328, 328, 441]}, "(ζ, ζ, ζ)": {"ζ = 0": [0, 0, 0, 186, 186, 186, 323, 323, 323], "ζ = 1/8*": [41, 41, 58, 182, 184, 184, 324, 324, 339], "ζ = 1/4*": [78, 78, 104, 175, 175, 175, 324, 324, 368], "ζ = 3/8*": [110, 110, 132, 160, 160, 172, 321, 321, 387], "ζ = 1/2": [134, 134, 141, 141, 141, 173, 318, 318, 392]}}, "density_of_states": {"bin_width_cm-1": 25, "percent_of_modes": [0, 2, 7, 8, 8, 10, 18, 10, 2, 0, 0, 0, 11, 10, 3, 7, 2, 0]}, "mean_frequency_cm-1": 205, "mean_frequency_by_element_cm-1": {"Ir": 139, "P": 336}, "debye_temperature_of_the_mean_frequency_K": 393, "widest_gap_cm-1": 112, "branch_groups": [{"branches": 6, "range_cm-1": [0, 206], "kinetic_energy_percent": {"Ir": 97}}, {"branches": 3, "range_cm-1": [318, 441], "kinetic_energy_percent": {"P": 93}}], "zero_point_energy_meV_per_atom": 38.1, "vibrational_free_energy_meV_per_atom": {"50 K": 38, "100 K": 34, "200 K": 18, "298 K": -9, "600 K": -133, "1000 K": -356}, "vibrational_entropy_J_per_K_mol_atoms": {"50 K": 3.1, "100 K": 9.9, "200 K": 21.9, "298 K": 30.5, "600 K": 47.0, "1000 K": 59.5}, "isochoric_heat_capacity_J_per_K_mol_atoms": {"50 K": 6.2, "100 K": 13.6, "200 K": 20.3, "298 K": 22.6, "600 K": 24.3, "1000 K": 24.7}, "isochoric_specific_heat_at_298_K_J_per_g_K": 0.163, "mean_on_site_force_constant_N_per_m": {"Ir": 257, "P": 214}, "rms_displacement_along_one_axis_at_298_K_Å": {"Ir": 0.062, "P": 0.061}, "rms_displacement_along_one_axis_at_0_K_Å": {"Ir": 0.028, "P": 0.042}}, "structure": {"cell": {"a": 5.548}, "sites": [["Ir", "8c", 0.25, 0.25, 0.25], ["P", "4a", 0, 0, 0]], "relaxed_in": "r²SCAN", "starting_structure": "a measured one from the Crystallography Open Database"}, "ground_state": {"method": "r²SCAN", "program": "dft", "energy_above_hull_meV_per_atom": 0, "magnetic_order": "none"}, "notes_on_the_results": {"notes": ["The zone's boundary is listed only where a wave doubles the cell. The softest mode there has 100% of its kinetic energy on Ir, and moves the atoms mostly along the wavevector. Ir moves furthest."]}, "run_times": {"this_property": ["r²SCAN single point (3 atoms, 3,456 k-points): 7 s on 4 vCPUs (AMD EPYC).", "r²SCAN single point, 9 runs: from 16 s (3 atoms, 3,456 k-points) to 52 s (12 atoms, 864 k-points) on 16 vCPUs (AMD EPYC), summing to 4.9 min.", "phonopy, phonon spectrum and thermal properties from given force constants (3 atoms): 2 s on 4 vCPUs (AMD EPYC).", "phonopy, phonon density of states from given force constants (3 atoms): 2 s on 4 vCPUs (AMD EPYC).", "phonopy, phonon dispersion from given force constants (3 atoms): 1 s on 4 vCPUs (AMD EPYC).", "Together these used 79 vCPU-minutes."]}}